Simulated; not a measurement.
{"formula": "CsNaPdBi2", "space_group": "Cmcm", "property": "relaxed structure and formation energy", "method": {"name": "r²SCAN+rVV10", "program": "dft"}, "notes": ["A learned potential took the relaxation's first steps, and DFT finished it. No distortion of lower symmetry was looked for, except any that an order of spins or orbitals brings, so the crystal may be unstable against one.", "The values with spin–orbit coupling rest on a further run, with no atom moved. All the others leave it out.", "The hull is built from a list of measured and predicted phases of these elements, in the same method. Most of those were relaxed by a learned potential and then loosely by DFT, which in a few left the potential's cell as it was.", "In our tests the cohesive energies of 22 transition metals missed by 0.4 eV per atom on average, and a compound carries its elements' errors in proportion.", "Without spin–orbit coupling, which lowers free atoms of Tl, Pb, Bi and Po, the cohesive energy is too high.", "Our list of phases has no other structure of this formula, so none was compared.", "Without spin–orbit coupling, the gap in r²SCAN+rVV10 of a compound of Pb, Bi or Po can be far wider than the real one, as it is in PbTe and Bi₂Te₃."], "caution": "Some of these results are doubtful; see the notes after them.", "structure": {"cell": {"a": 7.521, "b": 13.812, "c": 6.354}, "sites": [["Cs", "4c", 0, 0.3936, 0.25], ["Na", "4c", 0, 0.819, 0.25], ["Pd", "4a", 0, 0, 0], ["Bi", "8g", 0.1965, 0.1221, 0.25]], "relaxed_in": "r²SCAN+rVV10", "before_relaxation": {"source": "a calculated one, made by putting other elements into a structure from the Materials Project or the Crystallography Open Database and relaxing it with the learned potential PET-OMat", "space_group": "Cmcm", "cell": {"a": 7.802, "b": 13.909, "c": 6.583}, "sites": [["Cs", "4c", 0, 0.3918, 0.25], ["Na", "4c", 0, 0.8219, 0.25], ["Pd", "4a", 0, 0, 0], ["Bi", "8g", 0.1928, 0.1185, 0.25]]}}, "values": {"formation_energy_eV_per_atom": -0.441, "energy_above_hull_meV_per_atom": 15, "cohesive_energy_eV_per_atom": 2.73, "band_gap_eV": 0.49, "gap_is_direct": false, "least_direct_gap_eV": 0.64, "density_g_per_cm3": 6.85, "volume_Å3_per_atom": 33.0, "magnetic_order": "none", "formation_energy_with_spin_orbit_eV_per_atom": -0.435, "band_gap_with_spin_orbit_eV": 0.42, "least_direct_gap_with_spin_orbit_eV": 0.56, "dimensions_of_bonding": 3, "is_polar": false, "nearest_neighbours_Å": {"Pd–Bi": 2.75, "Na–Pd": 2.96, "Cs–Bi": 3.9}, "neighbours": {"Cs": "8 Bi (2 at 3.90, 4 at 3.92 and 2 at 4.03 Å), 4 Na (2 at 3.90 and 2 at 4.33 Å), 2 Cs at 4.33 Å and 4 Pd at 4.34 Å", "Na": "2 Pd at 2.96 Å (65° apart), 6 Bi (2 at 3.55 and 4 at 3.60 Å) and 4 Cs (2 at 3.90 and 2 at 4.33 Å)", "Pd": "4 Bi at 2.75 Å, 2 Na at 2.96 Å and 2 Pd at 3.18 Å", "Bi": "2 Pd at 2.75 Å, 1 Bi at 2.96 Å, 3 Na (1 at 3.55 and 2 at 3.60 Å) and 4 Cs (1 at 3.90, 2 at 3.92 and 1 at 4.03 Å)"}, "lowest_mixture_of_other_formulas": [{"formula": "Cs2PdBi2", "space_group": "Cmcm", "share_of_atoms": 0.333, "formation_energy_eV_per_atom": -0.508, "structure_is_from": "the Materials Project"}, {"formula": "Na3Bi", "space_group": "P6_3/mmc", "share_of_atoms": 0.267, "formation_energy_eV_per_atom": -0.495, "structure_is_from": "the Materials Project"}, {"formula": "PdBi", "space_group": "P6_3/mmc", "share_of_atoms": 0.267, "formation_energy_eV_per_atom": -0.306, "structure_is_from": "the Materials Project"}, {"formula": "CsBi", "space_group": "P2_1/c", "share_of_atoms": 0.133, "formation_energy_eV_per_atom": -0.541, "structure_is_from": "the Materials Project"}], "energy_above_that_mixture_meV_per_atom": 15}, "notes_on_the_results": {"notes": ["With a gap as narrow as this crystal's, r²SCAN+rVV10 can put the wrong valley lowest, as it does in Ge.", "The formation energy is relative to bcc Cs, bcc Na, fcc Pd (ferromagnetic in r²SCAN+rVV10, unlike the real metal; the moments lower that metal by about 10 meV per Pd atom) and rhombohedral Bi.", "No moments survive from a start with parallel spins.", "The band gap is indirect, from a point near k = (0, 1, 0.45) to a point near k = (0.48, 0.07, 0). The least direct gap lies at a point near k = (0.48, 0, 0). Here k is in the reciprocal axes of the conventional cell.", "Spin–orbit coupling changes the gap by at most a third, and on average narrows the direct gaps by under a third of the least one, so the bands are taken not to be inverted by it."], "on_the_method": {"known_error": "On compounds with a large volume per atom in our tests, it missed measured formation enthalpies by 0.06 eV per atom and volumes by 1.7% on average. Its competing phases and elements may have used any of our builds. Put on one zero, their energies agreed within 0.13 meV per atom in nine of ten, but about one magnetic run in fifty ended in another state."}}, "run_times": {"relaxation_and_ground_state": ["r²SCAN+rVV10 single point, 4 runs (10 atoms): from 7 s (32 k-points) to 20 s (128 k-points) on 4 vCPUs (Intel Xeon), summing to 51 s.", "r²SCAN+rVV10 relaxation (10 atoms, 75 k-points, 6 steps): 22 s on 4 vCPUs (Intel Xeon).", "r²SCAN+rVV10 single point with band energies, 3 runs (10 atoms, 80 k-points): from 18 s (bands at 16 k-points) to 33 s (bands at 86 k-points) on 4 vCPUs (Intel Xeon), summing to 72 s.", "r²SCAN+rVV10 single point with band energies (10 atoms, 80 k-points, bands at 63 k-points): 27 s on 16 vCPUs (Intel Xeon).", "r²SCAN+rVV10+SOC single point with band energies (10 atoms, 32 k-points, bands at 14 k-points): 42 s on 4 vCPUs (Intel Xeon 6975P-C).", "r²SCAN+rVV10+SOC single point with band energies (10 atoms, 32 k-points, with a search for the band edges over many further k-points): 4 s on one H100 GPU.", "Together these used 20 vCPU-minutes and 4 s of an H100."]}}